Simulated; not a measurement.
{"formula": "FeRh2Ir", "space_group": "I4/mmm", "property": "electric field gradients and quadrupole couplings", "method": {"name": "r²SCAN", "program": "dft", "known_error": "These runs use the DFT code's usual PAW data, as the ground state did."}, "notes": ["The gradients are for atoms at rest. Vzz is the tensor's principal value of largest size. A coupling is the size of eQVzz/h, for the isotope's tabulated quadrupole moment Q (Stone, IAEA, INDC(NDS)-0833, 2021).", "Spin–orbit coupling is left out, which can move the gradients at and beside Ir. In our tests it moved some heavy elements' by next to nothing, and Bi's in Bi₂Se₃ by over half.", "The remaining notes are on the crystal's structure and ground state.", "r²SCAN puts the magnetic metals Cr, Fe and Co too low in energy beside many of their compounds, so one that has been made can seem unstable, most of all where that element is among its competing phases.", "r²SCAN can give a metal moments that are too large, or that the real one lacks, and can choose the wrong order."], "caution": "Some of these results are doubtful; see the notes after them.", "structure": {"cell": {"a": 3.779, "c": 7.585}, "sites": [["Fe", "2a", 0, 0, 0], ["Rh", "4d", 0, 0.5, 0.25], ["Ir", "2b", 0, 0, 0.5]], "relaxed_in": "r²SCAN", "starting_structure": "a calculated one from the Alexandria database"}, "values": {"sites": {"Fe": {"Vzz_1e21_V_per_m2": -0.18, "asymmetry": 0.27}, "Rh": {"Vzz_1e21_V_per_m2": 1.22, "asymmetry": 0.42}, "Ir": {"Vzz_1e21_V_per_m2": -3.47, "asymmetry": 0.32, "Vzz_axis": "along c", "isotope": "191Ir", "quadrupole_coupling_size_MHz": 68.4, "highest_NQR_line_MHz": 34.8}}}, "ground_state": {"method": "r²SCAN", "program": "dft", "energy_above_hull_meV_per_atom": 20, "magnetic_order": "antiferromagnetic"}, "notes_on_the_results": {"notes": ["By Löwdin's projections in the DFT code, Ir's d orbitals hold 7.94 electrons, and dxy + dx²−y² − (dxz + dyz)/2 − dz² is +0.07, with z along the axis of Vzz. These counts move charge from anions to cations, so they compare only between sites with like neighbours, and to about 0.03 electron. A positive imbalance makes Vzz more positive, but uneven p orbitals, which aren't counted, often outweigh it.", "The gradient at Ir is less sure than the known error says.", "At Fe and Rh, a coarser mesh of k-points may change the gradient by up to a quarter, or by 0.04 × 10²¹ V/m² where it is small.", "The gradients are those of the magnetic state, whose order, uneven filling of the orbitals or slight distortion can give a site a gradient or an asymmetry that the structure's symmetry forbids. Where it makes a site's atoms differ, the largest is given. Vzz runs from −3.47 to −1.84 at Ir. An NQR line leaves out the hyperfine field of that order, which would split it.", "The remaining notes are on the crystal's structure and ground state.", "A non-collinear magnetic order, of which none was calculated, is likely to be lower.", "In its magnetic order, a distortion shifts atoms by up to 0.01 Å, which is averaged out in the structure that is given."]}, "run_times": {"this_property": ["r²SCAN single point with electric field gradients (16 atoms, 960 k-points, spin-polarised): 9.4 min on 16 vCPUs (Intel Xeon).", "r²SCAN single point with electric field gradients on a coarser k-mesh as a check (16 atoms, 432 k-points, spin-polarised): 2.0 min on 16 vCPUs (Intel Xeon).", "r²SCAN single point (16 atoms, 1,200 k-points, spin-polarised): 2.5 min on 16 vCPUs (AMD EPYC).", "Together these used 3.7 vCPU-hours."]}}